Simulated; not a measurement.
{"formula": "LaScO3", "space_group": "Pnma", "property": "relaxed structure and ground state", "method": {"name": "optB86b-vdW", "program": "VASP 6.6.1", "in_general": "The crystal is relaxed with density functional theory in VASP, a plane-wave PAW code, using optB86b-vdW, a nonlocal van der Waals functional, with spin. DFT starts from a learned potential's guess (PET-MAD or PET-OMat) where that lies near the starting structure, and from the starting structure too where the guess goes far. A few collinear magnetic orders are tried wherever a moment survives, and the relaxation keeps the starting symmetry unless such an order lowers it. All this is at 0 K, for perfectly ordered crystals, without zero-point energy, spin–orbit coupling or a Hubbard U. VASP gives the energies, forces and stresses, and our own optimiser moves the atoms and the cell, with the stress corrected for the finite cutoff."}, "structure": {"cell": {"a": 5.79, "b": 8.078, "c": 5.669}, "sites": [["La", "4c", 0.0451, 0.25, 0.4891], ["Sc", "4a", 0, 0, 0], ["O", "4c", 0.4676, 0.25, 0.5985], ["O", "8d", 0.2033, 0.5523, 0.7033]], "relaxed_in": "optB86b-vdW", "starting_structure": "a measured one from the Crystallography Open Database", "before_relaxation": {"space_group": "Pnma", "cell": {"a": 5.791, "b": 8.095, "c": 5.68}, "sites": [["La", "4c", 0.0428, 0.25, 0.49], ["Sc", "4a", 0, 0, 0], ["O", "4c", 0.4723, 0.25, 0.5968], ["O", "8d", 0.2042, 0.5521, 0.7073]]}}, "values": {"volume_Å3_per_atom": 13.26, "density_g_per_cm3": 5.81, "formation_energy_eV_per_atom": -3.754, "band_gap_eV": 3.93, "least_direct_gap_eV": 3.93, "magnetic_order": "none"}, "measured": ["Measured at an unlisted temperature: a = 5.791 Å, b = 8.095 Å and c = 5.680 Å (Liferovich and Mitchell, Journal of Solid State Chemistry 177, 2188, 2004; COD 1532823). The relaxed volume is 0.4% smaller. In the measured cell, the relaxed fractional coordinates put every atom within 0.03 Å of its measured place."], "notes_on_the_results": {"notes": ["Relaxed LaScO₃: space group Pnma, 20 atoms in the primitive cell, 13.26 Å³ per atom, 5.81 g/cm³", "Neighbours: La has 8 O at 2.38 to 2.88 Å [2 more O at 3.36 to 3.40 Å]. Sc has 6 O (4 at 2.10 and 2 at 2.11 Å) [ScO₆ octahedron]. O1 has 2 Sc at 2.10 Å (147° apart) and 2 La at 2.38 and 2.52 Å. O2 has 2 Sc at 2.10 and 2.11 Å (149° apart) and 3 La (1 at 2.41, 1 at 2.70 and 1 at 2.88 Å). The shortest La–Sc distance is 3.32 Å and La–La 3.97 Å.", "Formation energy: −3.754 eV per atom, from double hcp La (space group P6_3/mmc), hcp Sc (space group P6_3/mmc) and O₂ molecules.", "Magnetism: no moments survive from a start with parallel spins.", "Band gap (optB86b-vdW): 3.93 eV, direct, at Γ."]}, "run_times": {"this_calculation": ["VASP, optB86b-vdW single point, 2 runs (20 atoms): 2.3 min (24 k-points, spin-polarised, light settings) and 3.4 min (90 k-points) on 32 vCPUs (AMD EPYC).", "The learned potential PET-OMat, finite-difference Hessian to precondition DFT's relaxation (20 atoms): 13 s on 4 vCPUs (AMD EPYC).", "VASP, optB86b-vdW relaxation (20 atoms, 24 k-points, 3 steps): 4.2 min on 32 vCPUs (AMD EPYC).", "VASP, optB86b-vdW single point with band energies (20 atoms, 36 k-points, bands at 106 k-points): 11 min on 32 vCPUs (AMD EPYC).", "Together these used 11 vCPU-hours."]}}